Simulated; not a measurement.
{"formula": "La6CoSn2", "space_group": "Fm-3m", "property": "magnetic ground state among collinear orders", "method": {"name": "r²SCAN", "program": "dft", "known_error": "On metals of V to Ni other than oxides and halides in our tests, it told rightly whether a magnet has a net moment or is an antiferromagnet in 82 of 96, made strong magnets' net moments 14% too large on average, and gave moments to 13 of 22 that have no magnetic order. Its competing phases and elements may have used one too. Put on one zero, their energies agreed within 0.13 meV per atom in nine of ten, but about one magnetic run in fifty ended in another state."}, "notes": ["The values leave out spin–orbit coupling.", "r²SCAN puts the magnetic metals Cr, Fe and Co too low in energy beside many of their compounds, so one that has been made can seem unstable, most of all where that element is among its competing phases."], "structure": {"cell": {"a": 10.367}, "sites": [["La", "24e", 0.2526, 0, 0], ["Co", "4a", 0, 0, 0], ["Sn", "8c", 0.25, 0.25, 0.25]], "relaxed_in": "r²SCAN", "starting_structure": "a calculated one from the Alexandria database"}, "values": {"magnetic_order": "none", "kind_of_order_is_decided_in_this_method": true, "net_moment_μB_per_formula_unit": 0.0}, "ground_state": {"method": "r²SCAN", "program": "dft", "energy_above_hull_meV_per_atom": 10}, "notes_on_the_results": {"notes": ["No lower state came from starting with parallel or opposed spins."]}}